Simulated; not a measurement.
{"formula": "La3Au3Bi4", "space_group": "I-43d", "property": "point defect", "of": {"defect": "Au on La's site"}, "method": {"name": "DD-RSH-CAM supercell at one k-point, with the atoms held where r²SCAN+rVV10 left them after a search in PBEsol, and corrected for its size", "program": "VASP 6.6.1, with our DFT code for the band gap and the permittivities, our DFT code for the step to the valence-band top, and pydefect 0.10.1 for the correction", "known_error": "This sort of defect wasn't checked systematically, but donors' levels deeper than 0.1 eV were 0.4 eV from measured ones on average, and anion vacancies' 0.2 eV. Any check of this hybrid's levels against measurement, here or in the notes, used r²SCAN's step from the supercell's highest filled level to the valence-band top. None was repeated with the hybrid's own step, which is used here. That step is calculated in our DFT code, and is taken to be the same in VASP."}, "notes": ["Charges from +2 to −4 were calculated, in a supercell of 60 atoms whose images lie 10.3 Å apart. There, at one mean-value k-point, away from Γ, VASP relaxed 24 defect structures with PBEsol, and then, with r²SCAN+rVV10, the best at each charge that the defect held. A relaxation stops, often at its first step in the second functional, once it is predicted to gain under 4 meV more in the first or 8 meV in the second, and that gain is counted. One that runs out of steps may have up to 50 meV left. The size correction (after Kumagai and Oba) uses a static permittivity of 34.", "The remaining notes are on the crystal's structure and ground state.", "The ground state's band edges weren't searched for again with spin–orbit coupling, so its gap with that may be too wide. The ground state's two gaps alone don't show whether spin–orbit coupling has inverted the bands.", "Without spin–orbit coupling, the gap in r²SCAN+rVV10 of a compound of Pb, Bi or Po can be far wider than the real one, as it is in PbTe and Bi₂Te₃.", "With spin–orbit coupling a gap in r²SCAN+rVV10 is usually too narrow, unless the bands are inverted, so it needn't be nearer the real one than the gap without."], "caution": "Some of these results are doubtful; see the notes after them.", "values": {"host_band_gap_eV": 0.57, "stable_charges": [0, -1, -2], "transition_levels": [{"charges": "0/-1", "above_valence_band_eV": null, "below_conduction_band_eV": null}, {"charges": "-1/-2", "above_valence_band_eV": null, "below_conduction_band_eV": null}]}, "structure": {"cell": {"a": 10.334}, "sites": [["La", "12a", 0.375, 0, 0.25], ["Au", "12b", 0.875, 0, 0.25], ["Bi", "16c", 0.0874, 0.0874, 0.0874]], "relaxed_in": "r²SCAN+rVV10", "starting_structure": "a calculated one from the Materials Project"}, "ground_state": {"method": "r²SCAN+rVV10", "program": "our DFT code", "energy_above_hull_meV_per_atom": 0, "magnetic_order": "none"}, "notes_on_the_results": {"notes": ["VASP then ran DD-RSH-CAM on three of the defect's structures and on the perfect cell, with the atoms held. Those are the states that were stable in r²SCAN or might become so, with any other spin that lay lowest in PBEsol but that neither of the two could hold, and the hybrid hasn't tested any other charge. The valence-band top is the perfect cell's highest level, moved by DD-RSH-CAM's own step from its k-point to the true top, and the gap of 0.6 eV is DD-RSH-CAM's by our DFT code. These values leave out spin–orbit coupling, which narrows the ground state's gap by 0.20 eV. The step from the perfect cell's highest filled level to the valence-band top is 0.16 eV, by two DD-RSH-CAM runs in our DFT code on r²SCAN+rVV10's structures: the perfect supercell at its one k-point, and the crystal's own cell on a k-mesh. Having only one k-point shifts that level, usually downwards through the exact exchange, and counting the step from it cancels that error. DD-RSH-CAM's share of exact exchange falls from 100% at short range to 4% at long range, which is the inverse of the crystal's electronic permittivity, and is half way between at 0.4 Å. Where a band edge is made of d levels whose shell isn't full, DD-RSH-CAM's gap can be far too wide: by 1 to 3 eV in the monoxides from MnO to NiO (Liu et al., 2020, J. Phys.: Condens. Matter 32, 015502). In our tests it is 0.7 eV too wide in TiO₂, whose shell is empty, and in LiCoO₂, whose cobalt has no moment, it is 6.5 eV where HSE06 gives 4.2.", "A carrier is widely spread in the hybrid. In so small a cell its exchange with itself and the size correction then make its level too deep, so that isn't settled. In our tests such acceptors came out 0.15 to 0.35 eV deeper than measured.", "As the Fermi level rises through the gap, the defect's charge goes from 0 to −1, then −2. (0/−1) isn't settled, and came out 0.14 eV above the valence-band top and 0.43 eV below the conduction-band bottom. (−1/−2) isn't settled, and came out 0.19 eV above the valence-band top and 0.38 eV below the conduction-band bottom. No positive state was found to be stable in the gap.", "Counting from the valence-band top, the study from r²SCAN+rVV10's energies, in HSE06's gap of 0.8 eV, has (0/−1) at 0.14 eV; (−1/−2) at 0.20 eV. That puts (0/−1) 0.64 eV and (−1/−2) 0.57 eV below HSE06's conduction-band bottom.", "At a charge of −2, it has 4 Bi at 2.68 to 3.61 Å, 2 Au at 2.91 Å and 2 La at 3.15 to 3.20 Å, where La had 4 Au at 3.16 Å and 8 Bi at 3.53 to 3.62 Å (of which 2 Au are now 3.77 to 5.32 Å away and 4 Bi are now 4.41 to 5.45 Å away), and lies 2.2 Å off the site. At a charge of −1, with one unpaired electron and 39% of the atoms' spin on eight Bi, it has 4 Bi at 2.68 to 3.61 Å, 2 Au at 2.90 Å and 2 La at 3.14 to 3.21 Å, where La had 4 Au at 3.16 Å and 8 Bi at 3.53 to 3.62 Å (of which 2 Au are now 3.77 to 5.32 Å away and 4 Bi are now 4.40 to 5.40 Å away), and lies 2.2 Å off the site. At a charge of 0, it has 4 Bi at 2.68 to 3.60 Å, 2 Au at 2.90 Å and 2 La at 3.12 to 3.22 Å, where La had 4 Au at 3.16 Å and 8 Bi at 3.53 to 3.62 Å (of which 2 Au are now 3.77 to 5.31 Å away and 4 Bi are now 4.39 to 5.35 Å away), and lies 2.2 Å off the site.", "At a charge of 0 and −1 a carrier has a wide orbital, which in so small a cell gains up to 0.06 eV too much by exchange with itself, so it may be bound that much less.", "Where Au has a partly filled d or f shell, its levels are less sure, since its structures and spins come from semilocal functionals, and a hybrid too can misplace such a shell. Much of the conduction-band bottom lies on La, whose 4f levels r²SCAN+rVV10 misplaces, so the defect's levels are less sure than usual.", "Each charge's spin was chosen at a k-point that splits degenerate levels, and in PBEsol unless another came close there, so a higher one may be the true one. At a charge of −2, −1 and 0 it has moved so far that it is really an interstitial beside a vacancy. Only the nearest neighbours are listed, so longer bonds may be left out.", "In r²SCAN another spin lay about as low at a charge of 0. The hybrid may not have been run with that spin, so such a charge may be more stable than it seems here."]}, "run_times": {"this_property": ["Our DFT code, r²SCAN DFPT permittivity and Born charges with their ground state (20 atoms, 5×5×5 k-mesh, further k-points of its own for the field's response): 3.4 min on 16 vCPUs (AMD EPYC).", "Our DFT code, RPA@r²SCAN dielectric matrix at one q-point with its ground state (20 atoms, 1 k-point, 2,302 empty bands, 100 eV screening cutoff): 92 s on 16 vCPUs (AMD EPYC).", "Our DFT code, DD-RSH-CAM single point (20 atoms, 3×3×3 k-mesh): 2.8 min on 16 vCPUs (AMD EPYC).", "Our DFT code, DD-RSH-CAM's screened stand-in single point with band energies (20 atoms, 3×3×3 k-mesh, bands at 3 k-points): 4.9 min on 16 vCPUs (AMD EPYC).", "Our DFT code, r²SCAN single point, 2 runs (20 atoms): 20 s (3×3×3 k-mesh) and 44 s (5×5×5 k-mesh) on 4 vCPUs (AMD EPYC).", "Our DFT code, r²SCAN single point with band energies, 2 runs (20 atoms, 4×4×4 k-mesh): 18 s (bands at 20 k-points) and 32 s (bands at 28 k-points) on 16 vCPUs (AMD EPYC).", "Our DFT code, r²SCAN single point with band energies (20 atoms, 4×4×4 k-mesh, bands at 12 k-points): 56 s on 4 vCPUs (AMD EPYC).", "Our DFT code, HSE06 single point with band energies (20 atoms, 3×3×3 k-mesh, bands at 3 k-points): 4.8 min on 16 vCPUs (AMD EPYC).", "Our DFT code, r²SCAN single point with band energies (20 atoms, 32 k-points, bands at 4 k-points): 32 s on 4 vCPUs (AMD EPYC).", "Our DFT code, r²SCAN DFPT Γ-point phonons, permittivity and Born charges with their ground state (20 atoms, 5×5×5 k-mesh, further k-points of its own for the field's response): 5.3 min on 16 vCPUs (AMD EPYC).", "pydefect, finite-size charge corrections, 27 runs: 2 to 4 s each on 4 vCPUs, summing to 68 s.", "Our DFT code, DD-RSH-CAM single point of the perfect supercell for the step to the valence-band top (60 atoms, 1 k-point): 33 s on 16 vCPUs (Intel Xeon).", "Our DFT code, DD-RSH-CAM single point with band edges for the step to the valence-band top (20 atoms, 64 k-points): 1.9 min on 16 vCPUs (Intel Xeon).", "Its runs, timed or not, include those on the perfect crystal, and the semilocal search for the defect's structures."]}}